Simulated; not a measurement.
{"material": "amorphous SiO₂/largely crystalline HfO₂ with an oxide layer of 75% Ca and 25% P", "family": "dipole layers between amorphous silica and largely crystalline hafnia", "design": {"dopant": "P", "codopant": "Ca", "share": 75}, "added_cations_1e14_per_cm2": {"Ca": 5.44, "P": 1.81}, "method": "Learned potentials made this structure. NEP89 quenched the two films, and PET-MAD relaxed them, and then, with every mass set to 25 u, melted the middle of the stack at 5000 K, held it at 3200 K for 4.5 ps, cooled it to 1400 K in 9 ps and then to 100 K, and relaxed it. r²SCAN at 500 eV (PAW, Γ point, dipole correction) then relaxed it for up to 12 steps, towards 0.12 eV/Å. Atoms tagged 0 stayed where the potentials put them, and those tagged 2 moved as one body. The undoped stacks' and crystalline oxides' values were calculated beforehand in the DFT code, with the same PAW files. A threshold shift is the vacuum step of a blank, which is the same stack with a layer of HfO₂, less this stack's. In trials with P alone, no chain of bonds joined the silica to the hafnia in 3 of 16 cells. The shift of such a cell is that of two separate faces with the oxide between them, and not of a bonded gate stack.", "check_against_measurements": "This method missed its check: for six elements, differences between mean shifts were 0.32 V off, where 0.25 was allowed and predicting no change gives 0.44. That supports a large change's direction, and not its size. The other quantities are unchecked. No measured shift was compared for Ca. No measured shift was compared for P.", "limits": "There is no silicon channel, gate metal or fixed charge, and the layer was put at the interface by hand. The potentials have no explicit long-range electrostatics. PET-MAD's energies favour large dipoles more than r²SCAN's do, so it probably exaggerates differences between layers. The slab's free faces can set its gap. The melt's height is fixed by an assumed volume for each oxide, which the added thickness mostly repeats.", "note": "This is one small glass. Its step scatters from glass to glass by 0.6 to 1.2 V, depending on the layer, so only the mean of many is a prediction. A state's shares are as the DFT code divides it among the atoms, and another division would give other shares.", "zero_of_the_shifts": "The blank only adds HfO₂ to HfO₂, which should shift nothing, yet its vacuum step lies 0.26 ± 0.05 V from that of the stack with no layer, for an unknown cause. So the zero of these shifts is unsure by about that much, and those from the blank were mostly more negative than the measured ones.", "threshold_shift_of_all_cells_V": {"mean": -0.69, "standard_error": 0.088, "cells": 128, "mean_from_the_stack_with_no_layer": -0.425}, "r2SCAN": {"vacuum_step_hafnia_less_silica_eV": -1.394, "slab_gap_eV": 3.814, "highest_filled_state_shares": {"O": 0.94, "Si": 0.04, "Hf": 0.0, "Ca": 0.01, "P": 0.0}, "lowest_empty_state_shares": {"O": 0.46, "Si": 0.0, "Hf": 0.53, "Ca": 0.0, "P": 0.0}, "threshold_shift_V": 0.011, "largest_force_left_eV_per_angstrom": 0.074, "dopants": {"Ca": {"effective_coordination_number": 4.46, "oxygen_bond_angstrom": 2.318, "share_of_its_oxygens_on_Si": 0.33, "share_of_its_oxygens_on_Hf": 0.5}, "P": {"effective_coordination_number": 3.93, "oxygen_bond_angstrom": 1.539, "share_of_its_oxygens_on_Si": 0.12, "share_of_its_oxygens_on_Hf": 0.38}}, "Si_O_Si_bridges": 45, "oxygens_on_one_Si": 6, "O_O_bonds": 0}, "structure_from_the_learned_potentials": {"cell_angstrom": [10.5, 10.5, 29.0], "elements": "O O O O O O O O Si O Si O O O Si O Si O O Si O Si O O Si Si Si O O O Si O O O Si O Si O O O Si O O O O O O O O Si Si Si Si O Si O O O O Si O O Si O Si O Si O O O Si Si Hf O O Hf Hf O O O O Hf O O O O O Hf O Hf O O O O Hf O O Hf O Hf O Hf O O O O O O Hf O O O O Hf Hf Hf O Hf O O Hf O O O Hf O Hf O O O Hf Hf O O Hf O Hf O O O Hf O Hf O O Ca O P O O O O O Ca O O Ca Ca P Ca O O Ca", "tags": "0010101011011011001010000001111001010101011010001010001011110011101010112121222212122121111211212112121222112222121121221121221221221121111212111111111111111111111", "positions_angstrom": [[5.346, 7.885, 5.468], [6.791, 5.822, 5.869], [6.866, 10.111, 10.478], [0.037, 2.566, 6.684], [5.226, 3.942, 11.058], [3.437, 4.273, 8.103], [8.945, 5.717, 12.465], [1.665, 0.792, 5.716], [3.766, 9.049, 11.338], [6.732, 2.044, 9.804], [1.586, 2.216, 6.478], [7.304, 4.973, 9.929], [0.659, 9.441, 10.298], [2.336, 8.826, 7.214], [7.63, 0.697, 9.535], [1.963, 3.636, 10.02], [7.77, 0.373, 6.317], [4.191, 5.452, 5.845], [7.54, 3.375, 12.105], [1.474, 7.513, 7.691], [5.504, 1.643, 12.047], [8.383, 5.905, 6.138], [7.542, 0.557, 7.912], [5.347, 9.317, 7.665], [9.937, 8.491, 5.928], [5.214, 8.133, 8.779], [2.143, 9.734, 5.853], [0.436, 4.267, 12.055], [5.223, 8.639, 12.014], [4.045, 8.712, 9.732], [10.451, 0.235, 11.054], [5.153, 6.782, 7.864], [8.458, 3.424, 8.004], [2.479, 2.821, 12.57], [2.932, 2.97, 8.918], [3.278, 10.449, 11.821], [5.375, 6.476, 6.267], [7.745, 8.129, 12.184], [8.534, 5.994, 7.763], [2.564, 7.964, 11.647], [9.028, 3.075, 6.506], [7.828, 0.911, 13.267], [9.802, 4.988, 9.851], [8.937, 9.77, 6.018], [0.253, 6.964, 11.368], [9.098, 7.178, 5.392], [3.725, 9.862, 5.412], [1.899, 6.135, 6.911], [9.135, 0.613, 10.115], [8.52, 4.809, 8.874], [6.58, 8.678, 11.138], [2.922, 4.879, 6.672], [5.168, 9.394, 6.036], [10.449, 7.977, 7.383], [7.708, 6.686, 12.984], [0.84, 8.941, 5.149], [6.447, 7.763, 9.797], [0.712, 1.676, 11.004], [3.28, 2.205, 15.194], [1.414, 3.056, 11.428], [6.382, 10.398, 5.603], [2.355, 1.893, 7.865], [1.291, 7.982, 10.646], [4.085, 2.095, 9.652], [6.87, 2.055, 12.872], [8.192, 1.866, 5.809], [5.34, 2.344, 10.592], [2.261, 3.598, 5.88], [1.662, 7.244, 9.251], [8.988, 4.465, 5.654], [10.136, 5.493, 11.343], [6.698, 4.568, 11.36], [3.886, 2.378, 23.426], [1.257, 2.495, 18.033], [2.597, 4.131, 23.796], [8.379, 7.323, 16.686], [1.22, 4.13, 22.326], [0.098, 9.38, 22.029], [7.878, 5.873, 21.835], [7.872, 9.375, 21.834], [1.251, 0.648, 20.224], [3.882, 9.378, 23.426], [6.923, 4.224, 20.057], [5.351, 5.879, 22.028], [5.036, 7.628, 23.847], [6.251, 9.19, 18.132], [2.624, 9.378, 21.843], [5.609, 4.141, 18.343], [1.426, 7.628, 20.241], [10.366, 4.27, 17.784], [9.649, 5.828, 16.599], [7.842, 7.626, 23.787], [8.668, 7.77, 18.718], [8.236, 3.359, 15.376], [1.219, 7.631, 22.328], [6.562, 7.579, 20.227], [2.591, 0.628, 23.797], [2.27, 9.492, 19.601], [9.01, 2.895, 18.186], [3.888, 5.878, 23.424], [8.859, 0.396, 19.108], [6.471, 4.129, 22.321], [6.63, 0.535, 20.298], [10.283, 7.63, 23.851], [5.038, 4.128, 23.848], [2.594, 7.631, 23.799], [1.87, 5.464, 17.794], [1.751, 4.124, 20.2], [9.131, 9.378, 23.418], [2.628, 5.882, 21.842], [0.1, 2.38, 22.03], [5.347, 9.38, 22.031], [3.757, 3.198, 18.175], [9.133, 2.379, 23.419], [5.302, 7.441, 18.442], [2.9, 6.659, 16.487], [5.034, 0.629, 23.85], [2.485, 2.214, 19.598], [7.841, 0.631, 23.783], [10.281, 0.629, 23.847], [2.494, 3.368, 16.449], [7.911, 6.88, 14.557], [7.844, 4.131, 23.796], [6.208, 2.294, 18.571], [6.464, 0.63, 22.318], [7.875, 2.387, 21.835], [7.652, 9.409, 19.604], [0.103, 5.881, 22.034], [10.285, 4.127, 23.849], [1.271, 9.7, 17.792], [1.218, 0.63, 22.326], [9.132, 5.877, 23.421], [1.717, 8.132, 15.844], [6.856, 5.988, 18.009], [6.467, 7.63, 22.317], [4.438, 5.632, 19.274], [2.477, 5.961, 19.712], [3.314, 7.86, 18.6], [8.976, 9.042, 16.186], [2.626, 2.376, 21.844], [8.048, 6.023, 19.738], [5.348, 2.38, 22.03], [7.821, 2.126, 19.643], [9.776, 5.262, 19.411], [6.443, 5.805, 12.414], [2.188, 0.75, 13.529], [5.944, 3.836, 16.357], [6.852, 2.816, 15.609], [0.587, 3.642, 15.902], [3.324, 9.983, 16.302], [10.451, 10.341, 12.599], [4.805, 6.993, 16.576], [3.047, 5.058, 15.357], [5.039, 0.619, 17.401], [0.96, 0.027, 15.481], [6.8, 1.411, 16.139], [4.078, 3.748, 13.688], [9.722, 4.675, 14.531], [1.859, 9.624, 16.329], [9.998, 0.824, 17.253], [3.579, 0.471, 19.215], [6.13, 2.82, 14.172], [8.927, 9.719, 14.011]]}, "structure_after_r2SCAN": {"cell_angstrom": [10.5, 10.5, 29.0], "elements": "O O O O O O O O Si O Si O O O Si O Si O O Si O Si O O Si Si Si O O O Si O O O Si O Si O O O Si O O O O O O O O Si Si Si Si O Si O O O O Si O O Si O Si O Si O O O Si Si Hf O O Hf Hf O O O O Hf O O O O O Hf O Hf O O O O Hf O O Hf O Hf O Hf O O O O O O Hf O O O O Hf Hf Hf O Hf O O Hf O O O Hf O Hf O O O Hf Hf O O Hf O Hf O O O Hf O Hf O O Ca O P O O O O O Ca O O Ca Ca P Ca O O Ca", "tags": "0010101011011011001010000001111001010101011010001010001011110011101010112121222212122121111211212112121222112222121121221121221221221121111212111111111111111111111", "positions_angstrom": [[5.346, 7.885, 5.468], [6.791, 5.822, 5.869], [6.871, 10.097, 10.46], [0.037, 2.566, 6.684], [5.219, 3.882, 11.051], [3.437, 4.273, 8.103], [8.91, 5.697, 12.403], [1.665, 0.792, 5.716], [3.749, 9.059, 11.31], [6.733, 2.03, 9.788], [1.586, 2.216, 6.478], [7.316, 4.928, 9.946], [0.664, 9.446, 10.245], [2.336, 8.826, 7.214], [7.632, 0.686, 9.524], [1.974, 3.633, 10.028], [7.77, 0.373, 6.317], [4.191, 5.452, 5.845], [7.511, 3.303, 12.136], [1.474, 7.513, 7.691], [5.485, 1.559, 11.992], [8.383, 5.905, 6.138], [7.542, 0.557, 7.912], [5.347, 9.317, 7.665], [9.937, 8.491, 5.928], [5.214, 8.133, 8.779], [2.143, 9.734, 5.853], [0.416, 4.27, 12.034], [5.2, 8.66, 12.003], [4.035, 8.704, 9.717], [10.452, 0.23, 11.014], [5.153, 6.782, 7.864], [8.458, 3.424, 8.004], [2.441, 2.8, 12.581], [2.932, 2.97, 8.918], [3.241, 10.462, 11.757], [5.375, 6.476, 6.267], [7.71, 8.093, 12.179], [8.534, 5.994, 7.763], [2.55, 7.974, 11.633], [9.028, 3.075, 6.506], [7.827, 0.754, 13.14], [9.818, 5.003, 9.824], [8.937, 9.77, 6.018], [0.232, 6.984, 11.361], [9.098, 7.178, 5.392], [3.725, 9.862, 5.412], [1.899, 6.135, 6.911], [9.138, 0.604, 10.085], [8.52, 4.809, 8.874], [6.562, 8.678, 11.137], [2.922, 4.879, 6.672], [5.168, 9.394, 6.036], [10.449, 7.977, 7.383], [7.664, 6.635, 12.944], [0.84, 8.941, 5.149], [6.434, 7.752, 9.804], [0.677, 1.69, 10.994], [3.264, 2.039, 15.138], [1.402, 3.056, 11.426], [6.382, 10.398, 5.603], [2.355, 1.893, 7.865], [1.28, 7.99, 10.629], [4.076, 2.068, 9.624], [6.862, 1.916, 12.817], [8.192, 1.866, 5.809], [5.33, 2.297, 10.562], [2.261, 3.598, 5.88], [1.658, 7.233, 9.25], [8.988, 4.465, 5.654], [10.134, 5.505, 11.317], [6.689, 4.496, 11.36], [3.772, 2.14, 23.297], [1.133, 2.285, 17.908], [2.483, 3.893, 23.667], [8.307, 7.172, 16.61], [1.107, 3.892, 22.198], [-0.015, 9.142, 21.901], [7.764, 5.635, 21.707], [7.759, 9.137, 21.706], [1.138, 0.414, 20.092], [3.769, 9.14, 23.298], [6.805, 3.99, 19.944], [5.238, 5.641, 21.9], [4.923, 7.39, 23.719], [6.194, 8.935, 17.967], [2.511, 9.14, 21.715], [5.506, 3.914, 18.249], [1.318, 7.396, 20.113], [10.244, 4.042, 17.655], [9.537, 5.634, 16.49], [7.729, 7.389, 23.659], [8.596, 7.548, 18.656], [8.246, 3.134, 15.294], [1.106, 7.393, 22.199], [6.44, 7.359, 20.101], [2.478, 0.39, 23.669], [2.15, 9.262, 19.462], [8.885, 2.674, 18.084], [3.775, 5.64, 23.295], [8.74, 0.17, 18.996], [6.358, 3.891, 22.192], [6.504, 0.287, 20.17], [10.17, 7.393, 23.723], [4.925, 3.89, 23.72], [2.481, 7.393, 23.671], [1.761, 5.248, 17.667], [1.621, 3.889, 20.071], [9.018, 9.14, 23.29], [2.515, 5.644, 21.714], [-0.013, 2.142, 21.901], [5.234, 9.142, 21.902], [3.65, 2.986, 18.077], [9.019, 2.141, 23.291], [5.202, 7.212, 18.308], [2.792, 6.484, 16.38], [4.921, 0.391, 23.722], [2.356, 1.98, 19.464], [7.728, 0.393, 23.655], [10.168, 0.391, 23.719], [2.396, 3.192, 16.354], [7.838, 6.792, 14.516], [7.73, 3.893, 23.668], [6.071, 2.056, 18.475], [6.351, 0.392, 22.19], [7.761, 2.149, 21.707], [7.546, 9.18, 19.49], [-0.01, 5.643, 21.906], [10.172, 3.889, 23.721], [1.153, 9.489, 17.655], [1.104, 0.392, 22.197], [9.019, 5.639, 23.293], [1.601, 7.945, 15.692], [6.754, 5.774, 17.905], [6.353, 7.392, 22.189], [4.322, 5.416, 19.151], [2.357, 5.725, 19.582], [3.203, 7.637, 18.46], [8.932, 8.892, 16.134], [2.513, 2.138, 21.716], [7.946, 5.794, 19.624], [5.235, 2.142, 21.902], [7.694, 1.886, 19.527], [9.666, 5.038, 19.281], [6.411, 5.744, 12.39], [2.127, 0.694, 13.482], [5.964, 3.599, 16.3], [6.877, 2.576, 15.566], [0.512, 3.463, 15.766], [3.205, 9.791, 16.173], [10.468, 10.302, 12.55], [4.699, 6.78, 16.449], [2.993, 4.87, 15.283], [4.959, 0.387, 17.261], [0.851, -0.152, 15.355], [6.867, 1.175, 16.111], [4.104, 3.617, 13.682], [9.666, 4.517, 14.417], [1.742, 9.429, 16.196], [9.829, 0.599, 17.115], [3.458, 0.234, 19.071], [6.113, 2.56, 14.162], [8.966, 9.605, 13.956]]}, "run_times": ["melt and quench of 2 cells with the learned potential PET-MAD, 64 runs (163 atoms): 2,156 to 5,299 s each on 4 vCPUs (AMD EPYC, Intel Xeon).", "r²SCAN relaxation, 128 runs (163 atoms): 114 to 1,486 s each on 16 vCPUs (AMD EPYC, Intel Xeon).", "HSE06 single point, 4 runs (163 atoms): 415 to 686 s each on 16 vCPUs (AMD EPYC, Intel Xeon)."]}